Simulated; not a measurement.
{"formula": "C13H15CdI2N5", "space_group": "P-1", "property": "orbital make-up of the electronic states", "method": {"name": "r²SCAN+rVV10, with Löwdin's projections of the states", "program": "our DFT code", "known_error": "In our tests on 61 crystals, our DFT code and VASP agreed within 0.05 eV on a centre and 1 point on a share nine times in ten, but another choice of orbitals often changes a share by 10 to 60% of itself, and typically moves a centre by 0.1 eV, or by 0.3 for an early metal's d and 0.7 for a metal's p."}, "notes": ["Our DFT code projects the states on free atoms' orbitals, made orthogonal by Löwdin's method, and our own script averages over energy, so counts and shares are approximate.", "A shell's centre is the mean energy of the middle 80% of its filled states, over all its element's atoms, and its marks are the means around their 10% and 90% points. Its count includes its share of the bonds, so a formally empty shell has one too.", "In our tests against measurement (in arXiv:1505.05245 and arXiv:2007.11150), r²SCAN put the d states of Zn and Cd 1.6 to 3.2 eV too high.", "Energies are from the valence-band top, and states are counted down to −12 eV, or −17 for Cd 4d. A shell may have gaps between its marks, so its centre is a mean and needn't be a level. Weight in a distant band can pull a mark far out, and the centre too.", "The shares of the highest filled and the lowest empty state are means over any states that are degenerate with them. Those within 0.3 eV can differ, since a flatter band nearby can outweigh that state.", "The rest of the states lies in shells that aren't named, such as most elements' outer s, or in no orbital, as between the atoms. Most metals' empty p shells aren't projected on, so their neighbours' counts and shares take in part of that weight.", "These states are calculated without spin–orbit coupling, which would split I 5p.", "The remaining notes are on the crystal's structure and ground state.", "In a crystal of molecules, the gap in r²SCAN+rVV10 was typically 35 to 45% narrower than by G₀W₀ in our tests.", "With spin–orbit coupling a gap in r²SCAN+rVV10 is usually too narrow, so it needn't be nearer the real one than the gap without."], "caution": "Some of these results are doubtful; see the notes after them.", "structure": {"cell": {"a": 7.956, "b": 10.013, "c": 11.527, "alpha": 75.93, "beta": 77.5, "gamma": 74.18}, "sites": [["Cd", "2i", 0.1894, 0.2008, 0.2566], ["C", "2i", 0.0307, 0.2289, 0.7596], ["C", "2i", 0.104, 0.8284, 0.4992], ["C", "2i", 0.1213, 0.2363, 0.5339], ["C", "2i", 0.1283, 0.8304, 0.3784], ["C", "2i", 0.2209, 0.8584, 0.5689], ["C", "2i", 0.2528, 0.4479, 0.5048], ["C", "2i", 0.2817, 0.6437, 0.1646], ["C", "2i", 0.2858, 0.2876, 0.5141], ["C", "2i", 0.3561, 0.498, 0.174], ["C", "2i", 0.3601, 0.4547, 0.8934], ["C", "2i", 0.3828, 0.7447, 0.1205], ["C", "2i", 0.437, 0.3081, 0.9072], ["C", "2i", 0.4612, 0.5543, 0.8544], ["N", "2i", 0.0138, 0.2107, 0.6419], ["N", "2i", 0.0529, 0.2115, 0.4477], ["N", "2i", 0.0711, 0.523, 0.2349], ["N", "2i", 0.1049, 0.6519, 0.2048], ["N", "2i", 0.2193, 0.4307, 0.2153], ["H", "2i", 0.0156, 0.1333, 0.8268], ["H", "2i", 0.1594, 0.2489, 0.7564], ["H", "2i", 0.1486, 0.9345, 0.6262], ["H", "2i", 0.1649, 0.5058, 0.4394], ["H", "2i", 0.1923, 0.4789, 0.5916], ["H", "2i", 0.2333, 0.8563, 0.307], ["H", "2i", 0.2176, 0.4899, 0.9163], ["H", "2i", 0.2794, 0.7625, 0.6296], ["H", "2i", 0.3275, 0.9005, 0.5075], ["H", "2i", 0.3254, 0.8576, 0.1075], ["H", "2i", 0.3636, 0.2304, 0.586], ["H", "2i", 0.3656, 0.2575, 0.4304], ["H", "2i", 0.3779, 0.4805, 0.4748], ["H", "2i", 0.3521, 0.2342, 0.9418], ["H", "2i", 0.4029, 0.6666, 0.8476], ["I", "2i", 0.0056, 0.172, 0.0932], ["I", "2i", 0.4746, 0.9678, 0.7625]], "relaxed_in": "r²SCAN+rVV10", "starting_structure": "a measured one from the Crystallography Open Database"}, "values": {"filled_shells": {"Cd 4d": {"electrons_per_atom": 10.0, "centre_eV": -7.35, "lower_mark_eV": -7.7, "upper_mark_eV": -6.5}, "C 2p": {"electrons_per_atom": 2.8, "centre_eV": -5.21, "lower_mark_eV": -9.7, "upper_mark_eV": -1.4}, "N 2p": {"electrons_per_atom": 3.2, "centre_eV": -5.31, "lower_mark_eV": -10.4, "upper_mark_eV": -1.8}, "H 1s": {"electrons_per_atom": 0.7, "centre_eV": -5.57, "lower_mark_eV": -10.0, "upper_mark_eV": -3.3}, "I 5p": {"electrons_per_atom": 5.6, "centre_eV": -0.65, "lower_mark_eV": -2.0, "upper_mark_eV": -0.1}}, "shares_within_0.3_eV_of_the_valence_band_top_percent": {"I 5p": 83, "C 2p": 12, "N 2p": 2, "H 1s": 1, "Cd 4d": 1, "the rest": 1}, "shares_within_0.3_eV_of_the_conduction_band_bottom_percent": {"N 2p": 58, "C 2p": 37, "H 1s": 1, "the rest": 4}, "shares_of_the_highest_filled_state_percent": {"I 5p": 92, "C 2p": 4, "N 2p": 1, "Cd 4d": 1, "the rest": 1}, "shares_of_the_lowest_empty_state_percent": {"N 2p": 57, "C 2p": 38, "H 1s": 1, "the rest": 4}}, "ground_state": {"method": "r²SCAN+rVV10", "program": "our DFT code", "energy_above_hull_meV_per_atom": 199, "magnetic_order": "none"}, "notes_on_the_results": {"notes": ["What a shell has below the lowest energy that is counted, as in the 2s bands of N, O and F, is left out, so its count can be short. That limit may run through a band here, so the marks and centres of N 2p and H 1s may depend on it.", "The remaining notes are on the crystal's structure and ground state.", "The ground state's band edges weren't searched for again with spin–orbit coupling, so its gap with that may be too wide."]}, "run_times": {"this_property": ["Our DFT code, r²SCAN+rVV10 single point with density of states (72 atoms, 36 k-points, 240-point k-mesh for the density of states): 2.9 min on 16 vCPUs (AMD EPYC)."]}}